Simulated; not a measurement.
{"series": "Wet etching by H₃PO₄, with 3 further water molecules: M(OH)₂(H₂O)–OM(OH)₂(H₂O)", "what_changes": "the element M", "about": "These values are gathered from the members' own records, and the series may have further members that aren't given here. A pair of members is compared in the methods that have both. The methods disagree on it if two put it in opposite orders, each by more than any stated margin, and it's otherwise too close to tell if one is within that margin. Signs are counted likewise. A percentage is null where the mean size is within the margin. Agreement between methods doesn't show that they're right.", "quantities": [{"quantity": "the free-energy barrier at 25 °C, in kJ/mol, as the largest rise from the separate reactants, their complex or an intermediate", "methods_and_checks": ["Each cluster is a free molecule, whose name gives the bond that breaks after a dash, or as atoms 1 and 2 of its SMILES, and one step's rate isn't a film's etch rate. The functionals' values are def2-TZVPD single points by PySCF 2.15.1, in SMD water unless another continuum is named, on B3LYP-D4's structures, which a learned potential proposed, and with B3LYP-D4's vibrations. Any CCSD(T) is Psi4 1.11's DLPNO, with MP2's correction to the basis limit and ωB97M-V's solvation. The separate reactants are the cluster alone, and the etchant with its waters, each at 1 mol/L but for water, which is pure. Every method's barrier is along the path whose top is the lowest found by ωB97M-V, though it may start from a minimum beside that path, and every method's highest free energy is on that same path, which needn't be the lowest by the other methods. These calculations missed their check against measurements. ωB97M-V's barriers are 13 kJ/mol (17%) off on average for molecules in water, and order 49 of 53 clearly different pairs rightly, but its differences are about as far off as the measured ones are large. Against films' etch rates it's 27 kJ/mol (30%) off for Si, Ge and their compounds, and 44 (54%) too low for metals' oxides. It orders only 24 of 35 clear pairs of films rightly, and wrongly makes nitride faster than silica in dilute HF, and Ge slower than Si in H₂O₂.", "A metal starts with at most four neighbours here, fewer than it has in many solids, and so may react far more easily than its film. Its levels include its uptake of water, which is taken to be fast, so they aren't like for like with a nonmetal's. It can take up only the case's own few waters, which it shares with any second metal, so it may still have too few."], "members": [{"member": "Al(OH)₂(H₂O)–OAl(OH)₂(H₂O)", "note": "Binding first. The cluster's form has OH(Al) and OH(Al)(Al) in place of the named form's O(Al)(Al) and OH₂(Al), since none was found that is clearly lower by ωB97M-V.", "ωB97M-V": 52.6, "PBE0-D3(BJ)": 43.9, "r²SCAN-D4": 45.4, "LC-ωPBE-D3(BJ)": 50.2, "ωB97M-V in C-PCM": 56.0}, {"member": "Ga(OH)₂(H₂O)–OGa(OH)₂(H₂O)", "note": "Binding first. The cluster's form has OH(Ga) and OH(Ga)(Ga) in place of the named form's O(Ga)(Ga) and OH₂(Ga), since none was found that is clearly lower by ωB97M-V.", "ωB97M-V": 28.5, "PBE0-D3(BJ)": 25.5, "r²SCAN-D4": 24.9, "LC-ωPBE-D3(BJ)": 21.9, "ωB97M-V in C-PCM": 35.2}, {"member": "In(OH)₂(H₂O)–OIn(OH)₂(H₂O)", "note": "Binding first. The cluster's form has OH(In) and OH(In)(In) in place of the named form's O(In)(In) and OH₂(In), since none was found that is clearly lower by ωB97M-V.", "ωB97M-V": 46.1, "PBE0-D3(BJ)": 46.3, "r²SCAN-D4": 44.3, "LC-ωPBE-D3(BJ)": 49.5, "ωB97M-V in C-PCM": 41.7}, {"member": "Sc(OH)₂(H₂O)–OSc(OH)₂(H₂O)", "note": "Binding first. The cluster's form has OH(Sc) and OH(Sc)(Sc) in place of the named form's O(Sc)(Sc) and OH₂(Sc), since none was found that is clearly lower by ωB97M-V. Its record lists a doubt.", "ωB97M-V": 47.1, "PBE0-D3(BJ)": 47.8, "r²SCAN-D4": 43.0, "LC-ωPBE-D3(BJ)": 47.0, "ωB97M-V in C-PCM": 43.2}, {"member": "Y(OH)₂(H₂O)–OY(OH)₂(H₂O)", "note": "Binding first. The cluster's form has OH(Y) and OH(Y)(Y) in place of the named form's O(Y)(Y) and OH₂(Y), since none was found that is clearly lower by ωB97M-V.", "ωB97M-V": 46.8, "PBE0-D3(BJ)": 53.3, "r²SCAN-D4": 47.3, "LC-ωPBE-D3(BJ)": 50.2}]}, {"quantity": "the path's highest free energy above the separate reactants at 25 °C, in kJ/mol", "methods_and_checks": ["Each cluster is a free molecule, whose name gives the bond that breaks after a dash, or as atoms 1 and 2 of its SMILES, and one step's rate isn't a film's etch rate. The functionals' values are def2-TZVPD single points by PySCF 2.15.1, in SMD water unless another continuum is named, on B3LYP-D4's structures, which a learned potential proposed, and with B3LYP-D4's vibrations. Any CCSD(T) is Psi4 1.11's DLPNO, with MP2's correction to the basis limit and ωB97M-V's solvation. The separate reactants are the cluster alone, and the etchant with its waters, each at 1 mol/L but for water, which is pure. Every method's barrier is along the path whose top is the lowest found by ωB97M-V, though it may start from a minimum beside that path, and every method's highest free energy is on that same path, which needn't be the lowest by the other methods. These calculations missed their check against measurements. ωB97M-V's barriers are 13 kJ/mol (17%) off on average for molecules in water, and order 49 of 53 clearly different pairs rightly, but its differences are about as far off as the measured ones are large. Against films' etch rates it's 27 kJ/mol (30%) off for Si, Ge and their compounds, and 44 (54%) too low for metals' oxides. It orders only 24 of 35 clear pairs of films rightly, and wrongly makes nitride faster than silica in dilute HF, and Ge slower than Si in H₂O₂.", "A metal starts with at most four neighbours here, fewer than it has in many solids, and so may react far more easily than its film. Its levels include its uptake of water, which is taken to be fast, so they aren't like for like with a nonmetal's. It can take up only the case's own few waters, which it shares with any second metal, so it may still have too few."], "members": [{"member": "Al(OH)₂(H₂O)–OAl(OH)₂(H₂O)", "ωB97M-V": -15.9, "PBE0-D3(BJ)": -17.8, "r²SCAN-D4": -27.9, "LC-ωPBE-D3(BJ)": -16.2, "ωB97M-V in C-PCM": -28.6}, {"member": "Ga(OH)₂(H₂O)–OGa(OH)₂(H₂O)", "ωB97M-V": -17.4, "PBE0-D3(BJ)": -4.7, "r²SCAN-D4": -26.9, "LC-ωPBE-D3(BJ)": -4.9, "ωB97M-V in C-PCM": -28.0}, {"member": "In(OH)₂(H₂O)–OIn(OH)₂(H₂O)", "ωB97M-V": -80.2, "PBE0-D3(BJ)": -68.9, "r²SCAN-D4": -92.2, "LC-ωPBE-D3(BJ)": -74.7, "ωB97M-V in C-PCM": -96.6}, {"member": "Sc(OH)₂(H₂O)–OSc(OH)₂(H₂O)", "ωB97M-V": -104.9, "PBE0-D3(BJ)": -89.0, "r²SCAN-D4": -105.1, "LC-ωPBE-D3(BJ)": -99.3, "ωB97M-V in C-PCM": -123.7}, {"member": "Y(OH)₂(H₂O)–OY(OH)₂(H₂O)", "ωB97M-V": -131.6, "PBE0-D3(BJ)": -118.9, "r²SCAN-D4": -131.3, "LC-ωPBE-D3(BJ)": -129.0, "ωB97M-V in C-PCM": -155.0}], "agreement": {"margin": 4.0, "all methods": {"on_each_member's_sign": {"agree": 5, "disagree": 0}, "on_each_pair's_order": {"agree": 9, "disagree": 0, "too_close_to_tell": 1}}, "PBE0-D3(BJ) against ωB97M-V": {"on_each_member's_sign": {"agree": 5, "disagree": 0}, "on_each_pair's_order": {"agree": 9, "disagree": 0, "too_close_to_tell": 1}, "mean_difference": 10.1, "mean_absolute_difference_as_percent_of_the_mean_size": 15.6, "mean_absolute_difference_in_changes_between_members_as_percent_of_their_mean_size": 11.6}, "r²SCAN-D4 against ωB97M-V": {"on_each_member's_sign": {"agree": 5, "disagree": 0}, "on_each_pair's_order": {"agree": 9, "disagree": 0, "too_close_to_tell": 1}, "mean_difference": -6.68, "mean_absolute_difference_as_percent_of_the_mean_size": 9.7, "mean_absolute_difference_in_changes_between_members_as_percent_of_their_mean_size": 11.4}, "LC-ωPBE-D3(BJ) against ωB97M-V": {"on_each_member's_sign": {"agree": 5, "disagree": 0}, "on_each_pair's_order": {"agree": 9, "disagree": 0, "too_close_to_tell": 1}, "mean_difference": 5.18, "mean_absolute_difference_as_percent_of_the_mean_size": 7.6, "mean_absolute_difference_in_changes_between_members_as_percent_of_their_mean_size": 9.0}, "ωB97M-V in C-PCM against ωB97M-V": {"on_each_member's_sign": {"agree": 5, "disagree": 0}, "on_each_pair's_order": {"agree": 9, "disagree": 0, "too_close_to_tell": 1}, "mean_difference": -16.4, "mean_absolute_difference_as_percent_of_the_mean_size": 23.4, "mean_absolute_difference_in_changes_between_members_as_percent_of_their_mean_size": 9.9}}}, {"quantity": "the free energy of the whole reaction with the neutral reagent, between separate molecules with no explicit water at 25 °C, in kJ/mol", "methods_and_checks": ["Each cluster is a free molecule, whose name gives the bond that breaks after a dash, or as atoms 1 and 2 of its SMILES, and one step's rate isn't a film's etch rate. The functionals' values are def2-TZVPD single points by PySCF 2.15.1, in SMD water unless another continuum is named, on B3LYP-D4's structures, which a learned potential proposed, and with B3LYP-D4's vibrations. Any CCSD(T) is Psi4 1.11's DLPNO, with MP2's correction to the basis limit and ωB97M-V's solvation. The separate reactants are the cluster alone, and the etchant with its waters, each at 1 mol/L but for water, which is pure.", "Against eight measured equilibria, ωB97M-V's net reactions are 28 kJ/mol (109%) too favourable for the four in which HF replaces a borate's OH, and 6 (47%) off on average for the rest."], "members": [{"member": "Al(OH)₂(H₂O)–OAl(OH)₂(H₂O)", "note": "The form of [OH][Al]([OH])(<-[OH2])[O][Al]([OH])([OH])<-[OH2] that is used has OH(Al) and OH(Al)(Al) in place of the named form's O(Al)(Al) and OH₂(Al), since none was found that is clearly lower by ωB97M-V.", "ωB97M-V": -2.0, "PBE0-D3(BJ)": 2.3, "r²SCAN-D4": 3.4, "LC-ωPBE-D3(BJ)": 0.0, "CCSD(T)": -4.8, "ωB97M-V in C-PCM": 3.6}, {"member": "Ga(OH)₂(H₂O)–OGa(OH)₂(H₂O)", "note": "The form of [OH][Ga]([OH])(<-[OH2])[O][Ga]([OH])([OH])<-[OH2] that is used has OH(Ga) and OH(Ga)(Ga) in place of the named form's O(Ga)(Ga) and OH₂(Ga), since none was found that is clearly lower by ωB97M-V.", "ωB97M-V": 1.1, "PBE0-D3(BJ)": 4.0, "r²SCAN-D4": 6.3, "LC-ωPBE-D3(BJ)": 2.6, "CCSD(T)": -1.0, "ωB97M-V in C-PCM": 5.4}, {"member": "In(OH)₂(H₂O)–OIn(OH)₂(H₂O)", "note": "The form of [OH][In]([OH])(<-[OH2])[O][In]([OH])([OH])<-[OH2] that is used has OH(In) and OH(In)(In) in place of the named form's O(In)(In) and OH₂(In), since none was found that is clearly lower by ωB97M-V.", "ωB97M-V": -13.1, "PBE0-D3(BJ)": -11.2, "r²SCAN-D4": -7.9, "LC-ωPBE-D3(BJ)": -13.2, "CCSD(T)": -13.7, "ωB97M-V in C-PCM": 2.3}, {"member": "Sc(OH)₂(H₂O)–OSc(OH)₂(H₂O)", "note": "The form of [OH][Sc]([OH])(<-[OH2])[O][Sc]([OH])([OH])<-[OH2] that is used has OH(Sc) and OH(Sc)(Sc) in place of the named form's O(Sc)(Sc) and OH₂(Sc), since none was found that is clearly lower by ωB97M-V.", "ωB97M-V": -23.2, "PBE0-D3(BJ)": -20.9, "r²SCAN-D4": -20.6, "LC-ωPBE-D3(BJ)": -23.9, "CCSD(T)": -23.5, "ωB97M-V in C-PCM": -10.4}, {"member": "Y(OH)₂(H₂O)–OY(OH)₂(H₂O)", "note": "The form of [OH][Y]([OH])(<-[OH2])[O][Y]([OH])([OH])<-[OH2] that is used has OH(Y) and OH(Y)(Y) in place of the named form's O(Y)(Y) and OH₂(Y), since none was found that is clearly lower by ωB97M-V. The form of O=P(O)(O)[O][Y]([OH])([OH])<-[OH2] that is used has O(P) and OH₂(Y) in place of the named form's OH(P) and OH(Y), since none was found that is clearly lower by ωB97M-V.", "ωB97M-V": -35.5, "PBE0-D3(BJ)": -32.4, "r²SCAN-D4": -31.8, "LC-ωPBE-D3(BJ)": -37.7, "CCSD(T)": -36.5, "ωB97M-V in C-PCM": 11.5}], "agreement": {"margin": 4.0, "all methods": {"on_each_member's_sign": {"agree": 1, "disagree": 1, "too_close_to_tell": 3}, "on_each_pair's_order": {"agree": 3, "disagree": 4, "too_close_to_tell": 3}}, "PBE0-D3(BJ) against ωB97M-V": {"on_each_member's_sign": {"agree": 3, "disagree": 0, "too_close_to_tell": 2}, "on_each_pair's_order": {"agree": 9, "disagree": 0, "too_close_to_tell": 1}, "mean_difference": 2.9, "mean_absolute_difference_as_percent_of_the_mean_size": 19.4, "mean_absolute_difference_in_changes_between_members_as_percent_of_their_mean_size": 5.9}, "r²SCAN-D4 against ωB97M-V": {"on_each_member's_sign": {"agree": 3, "disagree": 0, "too_close_to_tell": 2}, "on_each_pair's_order": {"agree": 9, "disagree": 0, "too_close_to_tell": 1}, "mean_difference": 4.42, "mean_absolute_difference_as_percent_of_the_mean_size": 29.5, "mean_absolute_difference_in_changes_between_members_as_percent_of_their_mean_size": 7.5}, "LC-ωPBE-D3(BJ) against ωB97M-V": {"on_each_member's_sign": {"agree": 3, "disagree": 0, "too_close_to_tell": 2}, "on_each_pair's_order": {"agree": 9, "disagree": 0, "too_close_to_tell": 1}, "mean_difference": 0.1, "mean_absolute_difference_as_percent_of_the_mean_size": 8.7, "mean_absolute_difference_in_changes_between_members_as_percent_of_their_mean_size": 11.2}, "CCSD(T) against ωB97M-V": {"on_each_member's_sign": {"agree": 3, "disagree": 0, "too_close_to_tell": 2}, "on_each_pair's_order": {"agree": 9, "disagree": 0, "too_close_to_tell": 1}, "mean_difference": -1.36, "mean_absolute_difference_as_percent_of_the_mean_size": 9.1, "mean_absolute_difference_in_changes_between_members_as_percent_of_their_mean_size": 6.9}, "ωB97M-V in C-PCM against ωB97M-V": {"on_each_member's_sign": {"agree": 1, "disagree": 1, "too_close_to_tell": 3}, "on_each_pair's_order": {"agree": 3, "disagree": 4, "too_close_to_tell": 3}, "mean_difference": 17.0, "mean_absolute_difference_as_percent_of_the_mean_size": 113.6, "mean_absolute_difference_in_changes_between_members_as_percent_of_their_mean_size": 100.8}}}]}